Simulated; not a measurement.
{"film": "amorphous InGaZnO₄ (cooled at 270 K/ps)", "defect": "an added H₂ molecule", "series": "H₂ molecules in amorphous InGaZnO₄ (cooled at 270 K/ps), from site to site", "method": "Plane-wave PAW DFT in our DFT code, at the one k-point (¼, ¼, ¼) and at the film's own fixed lattice. r²SCAN found the structures, with the middle of a smooth cutoff at 330 eV in the searches and then at 540 eV. HSE06, DD-PBE0 and HISS are single points at those structures, at 510 eV. DD-PBE0 has 1/ε∞ = 0.279 of exact exchange, by the film's calculated ε∞, and HISS is a double range-separated hybrid. An even number of electrons was relaxed without spin, and then tested for a lower magnetic state in r²SCAN, but in the hybrids only at saddles with a narrow gap. \"HSE06, relaxed\" is no single point, but has each structure converged again in HSE06. At each charge DFT relaxed starting structures about the site, and for a full shell that stayed there a learned potential proposed more. The lowest form at the site was taken, which needn't be the lowest in the cell. Where hops were searched, it then settled, step by step, into any lower minimum that it reaches with its electrons kept, either over less than 0.2 eV or, if that minimum is no hop away, by a way no higher than its lowest hop. Values are for the settled form unless they say otherwise. Only intact H₂ was searched, and a split pair may lie lower. Its turning is treated as a harmonic vibration, which is crude in a wide void. A formation energy has the Fermi level at the conduction edge, counts O from ½O₂ and H from ½H₂ at rest, and has Kumagai and Oba's correction for a charge's images. A level (q/q′) is the Fermi level at which those charges tie. Levels are counted from the same method's conduction edge in the perfect cell, with its atoms at rest, so a negative one is in the gap and a positive one in the band. That edge is at Γ, from a 2×2×2 mesh. Electrons that spread over more than a quarter of the atoms are the band's, and give no value. Atoms' shares and charges, lengths and harmonic wavenumbers are r²SCAN's. A free energy adds the ideal gas and three modes for each atom that comes or goes, and no other change in the film's vibrations or edges. To see whether the glass itself had relaxed, each full shell's form was undone, with any missing O put back in the best of up to 25 holes. A form one hop away wasn't, and may include such a gain. It's the end of one of the lowest few hops, and others may end lower. In, Ga and Zn count as bonded to O within 2.65, 2.35 and 2.5 Å, and to H within 2.45, 2.2 and 2.25. A bond to O is broken or made if it passes that by 0.15 Å on both sides. Coordinates are in Å from the O, the vacant site, the H or the middle of two H.", "film's_making": "The film is modelled by 8 cubic, periodic and stoichiometric cells of 168 atoms, with no surface and no hydrogen of their own. A learned potential cooled each from a melt, at 270 K/ps from 1,900 to 700 K, at no pressure. r²SCAN relaxed the cells to zero pressure, though a cube keeps a shear stress of about 1 GPa, and aged them: it put a vacancy (neutral, and +2) or a proton at each O, or a hydride beside each metal atom, relaxed, undid that and relaxed again, and kept any form that was over 0.04 eV lower with no O–O or metal–metal bond. A wider search can still find lower ones. A sputtered or ALD film isn't made so, and its structure may differ.", "known_errors": "At 34 sites r²SCAN's search was repeated with twice the effort and another seed. Of their 60 forms, 49 kept their energy within 0.05 eV. Seven came out lower, by up to 0.4 eV (about 30% of r²SCAN's gap), and four higher, by up to 0.75. Forms in five compositions were relaxed again in cells eight times as large, in r²SCAN at the lower cutoff and with no new search. Some bare vacancies then gave their electrons to the band, and fell by 0.4 to 1.5 eV (30% of r²SCAN's gap or more), so the small cell can hold forms that a film wouldn't. They were all three neutral ones whose filled level lay within 0.3 eV of the conduction edge, three of 13 from there to 0.7, and seven of nine at +1 within 0.6, but none of 13 deeper forms. With electrons kept at the defect, 39 levels moved by 0.05 eV (root mean square; 4% of that gap), and 81 formation energies by 0.06, but 20 others, in which more than five atoms move over 0.5 Å, by 0.18 (15%). At the same structures, 16 r²SCAN levels differed in VASP by 0.04 eV, and 40 formation energies by 0.07 (root mean squares; 3 and 5% of the gap). From each method's conduction edge, 29 levels lay on average 0.57 eV higher in r²SCAN than in the RPA with G₀W₀'s edge, and 0.40 higher in HSE06 (19 and 14% of G₀W₀'s gap). DD-PBE0's and HISS's differed from the RPA's by 2 and 5% of it (root mean squares), though their gaps are 17% wider.", "lab_check": "We found no measured energy of H₂ in such a film, so that is unchecked. In crystalline ZnO, r²SCAN's harmonic H–H stretch was 1.4% under the one that measured lines imply.", "cell": {"atoms": "In24 Ga24 Zn24 O96", "side_Å": 12.91, "film's_density_g/cm³": 5.75}, "site": "cell 5, site 120, an O that was chosen beside its cell's widest void", "cell's_gap_eV": {"r²SCAN": 0.95, "HSE06": 2.08, "DD-PBE0": 3.06, "HISS": 2.93, "HSE06, relaxed": 2.19}, "charges": [{"charge": "0", "starting_structures": "33, of which 4 went to another place or bonding", "hydrogen_is": "H₂", "hydrogen": [{"nearest_O_Å": 2.139, "other_H_Å": 0.754, "Bader_charge_e": 0.01}, {"nearest_O_Å": 2.423, "other_H_Å": 0.754, "Bader_charge_e": -0.03}], "from_the_chosen_site_Å": 2.73, "film's_change": {"furthest_move": "O by 0.15 Å"}, "atoms_within_3.5_Å_xyz": "H -0.27 0.11 -0.24; H 0.27 -0.11 0.24; O -1.86 0.58 -1.59; In -0.40 2.30 1.09; O 1.13 -2.37 0.32; O 1.59 2.27 0.42; O -0.39 -1.19 2.67; O -2.32 1.50 1.20; Ga -0.07 -2.66 1.59; O -0.09 -1.80 -2.52; In -3.30 -0.01 -0.07; Ga -1.16 2.01 -2.45; O -0.37 1.30 3.10; Zn -1.88 -1.07 -2.61; O 2.45 0.34 -2.36; Ga 1.08 -0.03 3.28; O -0.84 3.31 -0.77", "H's_wavenumbers_cm⁻¹": [4192, 609, 512, 421, 379, 270], "formation_energy_eV": {"r²SCAN": 0.07, "HSE06": 0.18, "DD-PBE0": 0.17, "HISS": 0.12, "HSE06, relaxed": 0.18}, "to_add_for_a_free_energy_eV": {"for its H, against 0.05 bar of H₂": {"100 °C": 0.6, "250 °C": 0.81, "400 °C": 1.01}}}], "repeats": [{"method": "r²SCAN in VASP 6.6.1, with its usual PAW potentials (In_d, Ga_d, Zn, O and H), at 600 eV and at the same k-point and structures. Where a filled level lies within 0.5 eV of the conduction edge, the lower of a singlet and a triplet is taken. A charged cell's PBEsol start warns of BRMIX, as it begins from neutral atoms. The gases, the alignment, the gap and the edge are VASP's own, the last two from a run at Γ alone.", "cell's_gap_eV": 0.91, "formation_energy_by_charge_eV": {"0": 0.08}}], "note_on_the_runs": "A run of rough relaxations has up to four, with the time of all and the steps of the longest.", "run_times": ["rough r²SCAN relaxations of a search, in our DFT code, 11 runs (168 to 170 atoms): 64 to 527 s each on 8 vCPUs (AMD EPYC).", "relaxations with a learned potential, and not DFT (170 atoms): 5 s on one shared H100.", "r²SCAN relaxation and single point, in our DFT code, 2 runs (168 to 170 atoms): 189 to 245 s each on 8 vCPUs (AMD EPYC).", "single points in HSE06, DD-PBE0, HISS, with the search for lower states, in our DFT code, 2 runs (168 to 170 atoms): 44 to 76 s each on one H200.", "HSE06 relaxation and single point, in our DFT code, 2 runs (168 to 170 atoms): 23 to 24 s each on one H200.", "r²SCAN force constants by finite differences, in our DFT code (170 atoms): 348 s on 8 vCPUs (AMD EPYC).", "the molecule H₂ in each method, in our DFT code (2 atoms): 52 s on one H200.", "single points in r²SCAN, HSE06, DD-PBE0, HISS, with the search for lower states, in our DFT code (168 atoms): 119 s on one H200.", "single points in HSE06, with the search for lower states, in our DFT code (168 atoms): 36 s on one H200."]}